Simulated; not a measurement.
{"series": "Core levels after adsorption of the hydrides of Si, P, S and Cl on bare monoclinic HfO₂(-111)", "what_changes": "the element", "about": "These values are gathered from the members' own records, and the series may have further members that aren't given here. A pair of members is compared in the methods that have both. The methods disagree on it if two put it in opposite orders, each by more than any stated margin, and it's otherwise too close to tell if one is within that margin. Signs are counted likewise. A percentage is null where the mean size is within the margin. Agreement between methods doesn't show that they're right.", "quantities": [{"quantity": "shift of the named atom's line from the free molecule's, in eV", "methods_and_checks": ["Plane-wave PAW DFT in VASP 6.6.1, as the difference of total energies with and without a core hole, corrected on a surface for the hole's periodic images. Each functional takes the same structure, which r²SCAN+rVV10 in our DFT code relaxed, mostly from a learned potential's proposal. Each element's binding energies are tied to one measured line, so the functionals' agreement on their size shows little, and it's their changes between members that test them. The runs have a frozen core, and on our test molecules r²SCAN's 2p shifts of Al, Si, P and S were on average 6 to 7% larger than all-electron PySCF's, by up to 0.6 eV, and some metals' were off by as large a share or more. A small shift whose initial- and final-state parts nearly cancel can be off by a larger one. A member with unlike atoms of an element gives the sort that its note names. Unless the quantity names an element, that atom can be of another element from one member to the next, as the one that binds comes first. Outside metals each face has its own zero, its vacuum level, so a change of binding energy between faces includes that of their potentials, and spectra wouldn't show it as it stands. Members can differ in their site and coverage, and their own records have the known errors."], "members": [{"member": "SiH4", "note": "2p3/2 of Si in SiH4, bonded to 4 H, and to O of the surface; counted from free SiH4's Si bonded to 4 H; its sort is unchecked against measurements", "r²SCAN": -1.33, "HSE06": -1.26, "PBEsol": -1.42}, {"member": "PH3", "note": "2p3/2 of P in PH3, bonded to 3 H, and to Hf of the surface; counted from free PH3's P bonded to 3 H; its sort is unchecked against measurements", "r²SCAN": -0.38, "HSE06": -0.32, "PBEsol": -0.46}, {"member": "H2S", "note": "2p3/2 of S in H2S, bonded to 2 H, and to Hf of the surface; counted from free H2S's S bonded to 2 H; its sort is unchecked against measurements", "r²SCAN": -1.37, "HSE06": -1.3, "PBEsol": -1.42}], "agreement": {"margin": 0.1, "all methods": {"on_each_member's_sign": {"agree": 3, "disagree": 0}, "on_each_pair's_order": {"agree": 2, "disagree": 0, "too_close_to_tell": 1}}, "HSE06 against r²SCAN": {"on_each_member's_sign": {"agree": 3, "disagree": 0}, "on_each_pair's_order": {"agree": 2, "disagree": 0, "too_close_to_tell": 1}, "mean_difference": 0.0667, "mean_absolute_difference_as_percent_of_the_mean_size": 6.5, "mean_absolute_difference_in_changes_between_members_as_percent_of_their_mean_size": 1.0}, "PBEsol against r²SCAN": {"on_each_member's_sign": {"agree": 3, "disagree": 0}, "on_each_pair's_order": {"agree": 2, "disagree": 0, "too_close_to_tell": 1}, "mean_difference": -0.0733, "mean_absolute_difference_as_percent_of_the_mean_size": 7.1, "mean_absolute_difference_in_changes_between_members_as_percent_of_their_mean_size": 4.0}}}, {"quantity": "shift from the substrate's own line, of a surface atom that the species has changed, in eV", "methods_and_checks": ["Plane-wave PAW DFT in VASP 6.6.1, as the difference of total energies with and without a core hole, corrected on a surface for the hole's periodic images. Each functional takes the same structure, which r²SCAN+rVV10 in our DFT code relaxed, mostly from a learned potential's proposal. Each element's binding energies are tied to one measured line, so the functionals' agreement on their size shows little, and it's their changes between members that test them. The runs have a frozen core, and on our test molecules r²SCAN's 2p shifts of Al, Si, P and S were on average 6 to 7% larger than all-electron PySCF's, by up to 0.6 eV, and some metals' were off by as large a share or more. A small shift whose initial- and final-state parts nearly cancel can be off by a larger one. A member with unlike atoms of an element gives the sort that its note names. Unless the quantity names an element, that atom can be of another element from one member to the next, as the one that binds comes first. Outside metals each face has its own zero, its vacuum level, so a change of binding energy between faces includes that of their potentials, and spectra wouldn't show it as it stands. Members can differ in their site and coverage, and their own records have the known errors."], "members": [{"member": "SiH4", "note": "1s of surface O bonded to 2 Hf, and to Si of the species; its sort is unchecked against measurements", "r²SCAN": -0.12, "HSE06": -0.14, "PBEsol": -0.13}, {"member": "PH3", "note": "4f7/2 of surface Hf bonded to 6 O, and to P of the species; its sort is unchecked against measurements", "r²SCAN": 0.2, "HSE06": 0.22, "PBEsol": 0.19}, {"member": "H2S", "note": "4f7/2 of surface Hf bonded to 6 O, and to S of the species; its sort is unchecked against measurements", "r²SCAN": 0.23, "HSE06": 0.25, "PBEsol": 0.21}], "agreement": {"margin": 0.1, "all methods": {"on_each_member's_sign": {"agree": 3, "disagree": 0}, "on_each_pair's_order": {"agree": 2, "disagree": 0, "too_close_to_tell": 1}}, "HSE06 against r²SCAN": {"on_each_member's_sign": {"agree": 3, "disagree": 0}, "on_each_pair's_order": {"agree": 2, "disagree": 0, "too_close_to_tell": 1}, "mean_difference": 0.00667, "mean_absolute_difference_as_percent_of_the_mean_size": 10.9, "mean_absolute_difference_in_changes_between_members_as_percent_of_their_mean_size": 11.4}, "PBEsol against r²SCAN": {"on_each_member's_sign": {"agree": 3, "disagree": 0}, "on_each_pair's_order": {"agree": 2, "disagree": 0, "too_close_to_tell": 1}, "mean_difference": -0.0133, "mean_absolute_difference_as_percent_of_the_mean_size": 7.3, "mean_absolute_difference_in_changes_between_members_as_percent_of_their_mean_size": 2.9}}}]}